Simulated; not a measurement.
{"formula": "LiOH", "space_group": "P4/nmm", "property": "relaxed structure and ground state", "method": {"name": "PBE0", "program": "dft", "in_general": "The crystal is relaxed with density functional theory in a plane-wave PAW code, using PBE0, a hybrid functional with a quarter of exact exchange, with spin. DFT starts from a learned potential's guess (PET-MAD or PET-OMat) where that lies near the starting structure, and from the starting structure too where the guess goes far. A few collinear magnetic orders are tried wherever a moment survives, and the relaxation keeps the starting symmetry unless such an order lowers it. All this is at 0 K, for perfectly ordered crystals, without zero-point energy, spin–orbit coupling, a Hubbard U or long-range dispersion forces. Here r²SCAN relaxes each crystal first and searches its magnetic orders. PBE0 then relaxes it again on a coarser k-mesh, and its energy is corrected to the usual mesh by the change that r²SCAN shows between the two. In HSE06, where we tested it, that leaves an error of about 2 meV per atom in an insulator, and up to 20 in a metal. Where both functionals give a crystal no moments and a gap of over 0.15 eV, and r²SCAN shows that the coarser mesh displaces its structure, that is corrected in the same way."}, "structure": {"origin_choice": 2, "cell": {"a": 3.524, "c": 4.556}, "sites": [["Li", "2a", 0.75, 0.25, 0], ["O", "2c", 0.25, 0.25, 0.1845], ["H", "2c", 0.25, 0.25, 0.3944]], "relaxed_in": "PBE0", "starting_structure": "a measured one from the Crystallography Open Database", "before_relaxation": {"space_group": "P4/nmm", "origin_choice": 2, "cell": {"a": 3.546, "c": 4.334}, "sites": [["Li", "2a", 0.75, 0.25, 0], ["O", "2c", 0.25, 0.25, 0.1941], ["H", "2c", 0.25, 0.25, 0.4072]]}}, "values": {"volume_Å3_per_atom": 9.43, "density_g_per_cm3": 1.41, "formation_energy_eV_per_atom": -1.611, "band_gap_eV": 6.58, "least_direct_gap_eV": 6.58, "magnetic_order": "none"}, "measured": ["Measured at an unlisted temperature: a = 3.546 Å and c = 4.334 Å (Wyckoff, Crystal Structures, volume 1, 1963; COD 9008958). The relaxed volume is 3.8% larger. In the measured cell, the relaxed fractional coordinates put every atom within 0.06 Å of its measured place."], "notes_on_the_results": {"notes": ["Relaxed LiOH: space group P4/nmm, 6 atoms in the primitive cell, 9.43 Å³ per atom, 1.41 g/cm³", "Neighbours: Li has 4 O at 1.95 Å [LiO₄, with angles of 101 and 129°]. O has 1 H at 0.96 Å and 4 Li at 1.95 Å. H has 1 O at 0.96 Å. The shortest Li–Li distance is 2.49 Å.", "The strongest bonds, judged by their lengths, form layers, and the shortest contact between those is H–H at 2.67 Å. Between atoms other than H it is O–O at 3.80 Å.", "Formation energy: −1.611 eV per atom, from bcc Li (space group Im-3m), O₂ molecules and H₂ molecules.", "Magnetism: no moments.", "r²SCAN had relaxed the crystal to 8.79 Å³ per atom.", "Band gap (PBE0): 6.58 eV, direct, at Γ. On this structure r²SCAN's gap is 4.65 eV, and direct."]}, "run_times": {"this_calculation": ["r²SCAN single point, 3 runs (6 atoms): from 2 s (640 k-points) to 3 s (192 k-points, spin-polarised) on 4 vCPUs (AMD EPYC), summing to 7 s.", "r²SCAN relaxation, 2 runs (6 atoms): 3 s (720 k-points, 2 steps) and 4 s (192 k-points, 9 steps) on 4 vCPUs (AMD EPYC).", "PBE0 relaxation, 2 runs (6 atoms, 64 k-points): 9 s (2 steps) and 15 s (9 steps) on 16 vCPUs.", "r²SCAN single point with band energies, 2 runs (6 atoms, 150 k-points): 2 s (bands at 3 k-points) and 3 s (bands at 100 k-points) on 4 vCPUs (AMD EPYC).", "PBE0 single point (6 atoms, 108 k-points): 6 s on 16 vCPUs (Intel Xeon).", "Together these used 9.3 vCPU-minutes."]}}